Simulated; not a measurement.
{"formula": "U2RuGa8", "space_group": "P4/mmm", "property": "optical response and colour of a metal", "method": {"name": "r²SCAN", "program": "dft", "known_error": "In our tests on 21 metals, its reflectance near 633 nm missed the measured one by 4 percentage points in the median, but by 19 to 28 in copper, TiN and AuAl₂, and in an earlier test by 38 in VN."}, "notes": ["The spectrum is that of independent particles, without local fields or spin–orbit coupling. The free electrons' damping isn't calculated, but taken as 0.1 eV. The transitions between bands are smeared by 0.1 eV, and their lifetimes, which would smooth peaks and dips, are left out.", "A reflectance is a flat surface's at normal incidence, and the colour is that of its mirror reflection in daylight. They and ε are means over polarisations. The film is free-standing and has that mean ε, and the sunlight is AM1.5G. The sphere is far smaller than the wavelength, and a value for a range is a mean over photon energy.", "These are the figures of the magnetic order that is given, and can change much with that order. The plasma energy and colour can be far off if the moments are false. Correlation, which makes the electrons of a narrow f band heavier, is left out, so the real plasma energies are probably lower. r²SCAN misplaces the f levels of uranium, so the transitions from or to them are unreliable.", "The lowest plasmon is taken as the first energy at which ε₁ rises through zero with an ε₂ under 2, or under 5 if that zero is sharp. The strongest peak of energy loss can lie far higher. Over 8 eV ε₁ often grazes zero, so the plasmon can be many eV wide, and another zero could have counted. Its energy hasn't been tested against measurement.", "The remaining notes are on the crystal's structure and ground state.", "A partly filled 5f shell has several states in r²SCAN, and a calculation can end in one that is up to 0.1 eV per atom above the lowest, with another gap and another ranking of the magnetic orders. In our tests, r²SCAN's volumes for metals with moments on uranium ran from 4% too small to 7% too large.", "DFT can miss strong correlation in the 5f bands of uranium, so the real states at the Fermi level may be quite different.", "r²SCAN can give a metal moments that are too large, or that the real one lacks, and can choose the wrong order."], "caution": "The crystal's structure or ground state is in some doubt; see the notes after the results.", "structure": {"cell": {"a": 4.277, "c": 11.159}, "sites": [["U", "2g", 0, 0, 0.3082], ["Ru", "1a", 0, 0, 0], ["Ga", "2e", 0, 0.5, 0.5], ["Ga", "2h", 0.5, 0.5, 0.3065], ["Ga", "4i", 0, 0.5, 0.1204]], "relaxed_in": "r²SCAN", "starting_structure": "a measured one from the Crystallography Open Database"}, "values": {"unscreened_plasma_energy_of_free_electrons_eV": 3.23, "least_unscreened_plasma_energy_over_polarisations_eV": 2.45, "polarisation_of_plasmon_and_onset": "across c", "lowest_plasmon_eV": 14.79, "interband_onset_eV": null, "reflectance_percent": {"450 nm": 55, "550 nm": 55, "633 nm": 55, "650 nm": 55}, "permittivity_at_633_nm": {"ε1": 1.9, "ε2": 23}, "interband_ε2": {"0.5 eV": 47, "0.75 eV": 36, "1 eV": 43, "1.25 eV": 33, "1.5 eV": 28, "2 eV": 23, "3 eV": 15, "5 eV": 11}, "colour_CIELAB": {"L*": 79, "a*": 1, "b*": 0, "C*": 1}, "sunlight_absorbed_by_an_opaque_piece_percent": 42, "daylight_through_a_10_nm_film_percent": 20, "width_of_hyperbolic_range_eV": 0.0, "absorption_of_a_small_sphere_in_water_um2_per_um3": {"400 to 700 nm": 13, "700 to 1350 nm": 4.5}, "mean_interband_ε2_from_800_to_2500_nm": 37}, "ground_state": {"method": "r²SCAN", "program": "dft", "energy_above_hull_meV_per_atom": 0, "magnetic_order": "antiferromagnetic"}, "notes_on_the_results": {"notes": ["The free electrons' plasma energy is 3.23 eV (3.6 across c and 2.5 along c). The plasmon is given for light polarised across c, where the crystal conducts best. That polarisation's ε₁ first rises through zero at 0.78 eV, but with an ε₂ of 38 that is too damped to count as a plasmon. The lowest zero that is sharp, or has little loss, is the plasmon at 14.79 eV.", "For light polarised across c, the ε₂ of the transitions between bands is already over 1 at 0.3 eV, the lowest energy that is looked at, so no onset is given. A clear window, in which it stays under 1 just above the plasmon, is looked for only where the plasmon lies under 5 eV.", "The absorption of a small sphere of it in water has no strong, clear peak between 0.5 and 5 eV, but rises to 46 μm² per μm³ by 5 eV. The sphere's plasmon needs ε₁ near −3.5 and a small ε₂.", "From 3.98 eV to 4.97 eV, ε₁ is negative for one polarisation and positive for another, and that is the widest of several such stretches. But to count as hyperbolic it has to be larger in size than ε₂ in both, and no such range is 0.05 eV wide. Within that stretch it comes nearest at 4.26 eV, where ε is 1.4 + 10i across c and −1.4 + 9.4i along c.", "The remaining notes are on the crystal's structure and ground state.", "The ground state's moments on uranium are the spins alone, without the orbital moments that spin–orbit coupling brings. The real moments on uranium, and their order, may be quite different, and in many such metals they vanish."]}, "run_times": {"this_property": ["r²SCAN single point with independent-particle optics (22 atoms, 243 k-points, 177 empty bands, spin-polarised): 2.0 h on 16 vCPUs (AMD EPYC)."]}}